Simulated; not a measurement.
{"step": "RhCl(CO)2* → Rh(CO)2* + Cl*", "face": "Rh(100)", "about": "Part of a network of reactions for the thermal atomic layer deposition of Rh on itself. The slab was cut from the crystal at rev-vdW-DF2's lattice (a = 3.811 Å), and is 7.6 Å thick, with its lowest 60% of atoms held. In rev-vdW-DF2 its surface energy is 14% above that of the lowest face that was tried, (111). In rev-vdW-DF2's tests of this slab with Cl, CO and an adatom, a finer k-mesh than the energies' moved an energy of adsorption by up to 0.01 eV (0.6%), a wider cell (where the site was the same) by 0.007 eV (0.4%), and more held layers by 0.02 eV (1.1%), where the percentages are of those energies' mean size.", "method": "Plane-wave PAW DFT in our DFT code. rev-vdW-DF2 made the structures and vibrations, from starts that learned potentials proposed, and r²SCAN+rVV10, optB88-vdW and RPBE are single points on those structures. optB88-vdW is close kin to rev-vdW-DF2, so their agreement shows little, and RPBE has no dispersion, so it binds large fragments too weakly. A star marks what is adsorbed. Each fragment is alone in its cell on a clean face, where a film that grows is crowded and rough. Energies are electronic, with no zero-point energy unless they say so. The slab is Rh80, with its lowest 48 atoms held, in a cell of 1.16 nm² by 25 Å, with a dipole correction. Its k-mesh is 2×2 shifted for structures and 3×3 for energies, which are extrapolated from a Gaussian smearing of 0.2 eV. Each energy had a search for lower electronic states. rev-vdW-DF2's also tested for a magnet, and the other methods have spin only where it found one. Wavenumbers are with the slab held still, so by the reduced mass the stretch of a bond to one of its atoms is too low, by up to about half where that atom is much the lighter. Reactants and products are each at their lowest found, and apart, from runs that aren't among those timed here. For a metal complex that any cycle doses, a whole silane, H2, O2, O3 and N2O, that is only among the forms in which it lands from the gas. Free molecules and solids were relaxed in rev-vdW-DF2 too, in cells and meshes of their own, and each method has one cutoff for them and the slab. Atoms count as bonded within 1.22 times the sum of their covalent radii plus 0.1 Å, and hollows of different stacking aren't told apart.", "search": "The learned potential PET-MAD began 18 scans and 40 guesses with the bonds half made, and refined the lowest, which it also tried at 24 other places. Another learned potential climbed from 32 copies of the lowest tops. DFT tried 3 of the lowest paths, and a lower one may exist. Moves between sites and conformers are taken to be faster than the step. One calculator jumped between all these structures, which is the likely cause of any warning on its trajectory's energy.", "known_errors": ["Against 15 barriers of small molecules on Ru, Rh, Ir and NiAl, derived from measurements (three are those of functionals that match molecular beams, one of them RPBE), the mean absolute error was 0.41 eV (46% of the mean size) in rev-vdW-DF2, 0.50 (55%) in r²SCAN+rVV10, 0.35 (39%) in optB88-vdW and 0.16 (18%) in RPBE. On average rev-vdW-DF2 put the 7 from the gas 0.56 eV (77%) too low, the 5 splittings on the surface 0.29 eV (31%) too low and the 3 recombinations 0.28 eV (22%) too high. In rev-vdW-DF2, 29 differences between them of over 0.2 eV (0.87 on average) were 58% off, and 86% had the right sign. So rev-vdW-DF2 missed our pass mark (0.2 eV and 25%, with differences under 50% off and 85% right in sign). RPBE met it. Trends between faces are barely tested. No measured case had a halogen, a precursor or a large ligand, or was on Mo or a silicide.", "In all 26 whole reactions that were checked against tabulated enthalpies (of metal halides, carbonyls and RuO₄), all four methods put the way from the gaseous precursor to the film too far uphill, by a mean 1.6 to 1.9 eV a molecule (47% to 57% of the mean size). Their spread doesn't show this error, and how it's shared among the steps is unknown.", "A random 162 steps were searched again on PET-MAD alone, about three times as hard and from another seed. In rev-vdW-DF2 its top was over 0.1 eV lower (about 14% of a typical barrier) in 24, and that much higher in 11. Only 10 of the lower ones were converged saddles that lead to the products, and those were at most 0.5 eV lower.", "As a test of the program alone, VASP made r²SCAN+rVV10 single points on the same structures for 1099 steps of smaller fragments without spin. Its barriers differed from our DFT code's by a mean 0.004 eV (0.6% of their mean size), and by at most 0.03."], "outcome": "The top is a saddle that was converged on DFT's forces, with a negative curvature along its mode. DFT relaxations from its two sides gave the structures before and after it. Those could stop at 0.05 eV/Å, so either may be a shelf and no true minimum.", "top_above_the_reactants_eV": {"rev-vdW-DF2": 0.09, "r²SCAN+rVV10": 0.06, "optB88-vdW": 0.1, "RPBE": 0.14, "range": "0.08 eV, of values near zero (0.04 eV without RPBE)"}, "top_above_the_free_molecule_eV": {"rev-vdW-DF2": -3.93, "r²SCAN+rVV10": -4.5, "optB88-vdW": -3.88, "RPBE": -2.3, "range": "2.20 eV, 60% of their mean size (0.62 eV without RPBE)", "signs": "agree"}, "reaction_energy_eV": {"rev-vdW-DF2": -0.5, "r²SCAN+rVV10": -0.59, "optB88-vdW": -0.47, "RPBE": -0.42, "range": "0.17 eV, 34% of their mean size (0.12 eV without RPBE)", "signs": "agree"}, "rates": {"about": "By transition-state theory, at kT/h over the highest in free energy of the top and the two sides, with no tunnelling, diffusion or count of equivalent paths. Where two fragments meet, a constant is per site, and is to be multiplied by both coverages. The adsorbate's atoms vibrate harmonically on a rigid slab, with imaginary modes and those under 50 cm⁻¹ raised to that, which understates the entropy of what is loosely bound.", "°C": [200, 300, 400], "forward": {"rev-vdW-DF2_zero_point_change_to_the_top_eV": -0.01, "rev-vdW-DF2_prefactor_over_the_top_at_300_°C_per_s": "2.1e+12", "log10_rate_constant_per_s": {"rev-vdW-DF2": [11.5, 11.6, 11.7], "r²SCAN+rVV10": [11.8, 11.9, 12.0], "optB88-vdW": [11.4, 11.5, 11.7], "RPBE": [10.9, 11.2, 11.3], "range": [0.9, 0.7, 0.7], "range_without_RPBE": [0.4, 0.4, 0.3]}}, "backward": {"rev-vdW-DF2_zero_point_change_to_the_top_eV": -0.01, "rev-vdW-DF2_prefactor_over_the_top_at_300_°C_per_s": "3.2e+12", "log10_rate_constant_per_s": {"rev-vdW-DF2": [6.3, 7.4, 8.1], "r²SCAN+rVV10": [5.7, 6.9, 7.8], "optB88-vdW": [6.5, 7.6, 8.3], "RPBE": [6.6, 7.6, 8.4], "range": [0.9, 0.7, 0.6], "range_without_RPBE": [0.8, 0.7, 0.5]}}, "from_the_gas": {"about": "Of an ideal gas that is trapped at every collision, and then either leaves or takes this step, on 15 sites a nm².", "collisions_per_site_and_s_at_10_Pa": [5800.0, 5300.0, 4900.0], "log10_chance_per_collision": {"rev-vdW-DF2": [0.0, 0.0, 0.0], "r²SCAN+rVV10": [0.0, 0.0, 0.0], "optB88-vdW": [0.0, 0.0, 0.0], "RPBE": [0.0, 0.0, 0.0], "range": [0.0, 0.0, 0.0], "range_without_RPBE": [0.0, 0.0, 0.0]}}}, "in_rev-vdW-DF2": {"apart": {"RhCl(CO)2*": "Rh to 4 Rh; C to 1 Rh (×2); Cl to 1 Rh", "Rh(CO)2*": "Rh to 4 Rh; C to 1 Rh (×2)", "Cl*": "Cl to 4 Rh"}, "along_the_path": {"before": {"eV_against_the_top_on_the_structures_mesh": -0.01, "parting_Rh1–Cl6_Å": 2.58, "bonded": "Rh to 4 Rh; C to 1 Rh (×2); Cl to 2 Rh"}, "top": {"eV_against_the_top_on_the_structures_mesh": 0.0, "parting_Rh1–Cl6_Å": 3.14, "bonded": "Rh to 4 Rh; C to 1 Rh (×2); Cl to 2 Rh"}, "after": {"eV_against_the_top_on_the_structures_mesh": -0.18, "parting_Rh1–Cl6_Å": 3.93, "bonded": "Rh to 4 Rh; C to 1 Rh (×2); Cl to 4 Rh"}}, "at_the_top": {"bonds_to_the_slab_Å": {"Rh1–Rh(s)": [2.65, 2.69, 2.74, 2.79], "C2–Rh(s)": [1.95], "C4–Rh(s)": [1.94], "Cl6–Rh(s)": [2.39, 2.42]}, "own_bonds_Å": {"Rh1–C2": 2.0, "C2–O3": 1.18, "Rh1–C4": 2.03, "C4–O5": 1.18}, "bader_charge_e": -0.64, "bader_charges_e": {"Rh1": 0.25, "C2": 0.82, "O3": -1.07, "C4": 0.84, "O5": -1.07, "Cl6": -0.41}, "work_function_eV": {"clean": 5.37, "with_it": 5.63}, "d_band_centre_of_the_bonded_atoms_when_clean_eV": -1.69, "largest_move_of_a_slab_atom_Å": 0.15, "wavenumbers_cm-1": "27i 36 58 71 85 131 143 193 194 230 341 358 363 380 382 424 1791 1818", "structure_Å": "Rh1 0.00 0.00 1.96; C2 -1.08 1.68 2.03; O3 -1.32 2.28 3.03; C4 -1.53 -1.34 2.05; O5 -2.02 -1.74 3.04; Cl6 1.80 -2.57 1.95; Rh(s) -1.43 -1.33 0.11; Rh(s) -1.38 1.49 0.12; Rh(s) 1.36 -1.21 0.03; Rh(s) 1.37 1.45 0.00; Rh(s) 1.33 -4.02 0.07"}}, "doubts": ["Some of these results are doubtful; see the notes after them."], "notes_on_the_results": {"doubts": ["On PET-MAD the molecule broke as it landed in 25 of 112 tries, so it probably also has a faster way to split than this one."]}, "run_times": ["a search for a fragment's poses with the learned potential PET-MAD (86 atoms): 1,811 s on 16 vCPUs (Intel Xeon).", "a search for a step's saddles with the learned potential PET-MAD (86 atoms): 1,046 s on 16 vCPUs (Intel Xeon).", "rev-vdW-DF2 search for a saddle and its ends in our DFT code, with the learned potential PET-MAD choosing the steps, 2 runs (86 atoms): 455 to 1,659 s each on 16 vCPUs (AMD EPYC).", "rev-vdW-DF2 relaxation of a slab in our DFT code (80 atoms): 67 s on 16 vCPUs (Intel Xeon).", "rev-vdW-DF2 single point on a slab in our DFT code, with a search for lower electronic states, 3 runs (80 to 86 atoms): 36 to 509 s each on 16 vCPUs (AMD EPYC).", "r²SCAN+rVV10 single point on a slab in our DFT code, with a search for lower electronic states, 2 runs (80 to 86 atoms): 157 to 435 s each on 16 vCPUs (AMD EPYC, Intel Xeon).", "optB88-vdW single point on a slab in our DFT code, with a search for lower electronic states, 2 runs (80 to 86 atoms): 48 to 129 s each on 16 vCPUs (AMD EPYC, Intel Xeon).", "RPBE single point on a slab in our DFT code, with a search for lower electronic states, 2 runs (80 to 86 atoms): 68 to 153 s each on 16 vCPUs (AMD EPYC, Intel Xeon).", "searches for saddles and their ends with a learned potential, and not DFT (86 atoms): 27 s on one shared H100.", "rev-vdW-DF2 force constants of an adsorbate by finite differences in our DFT code (86 atoms): 1,606 s on 16 vCPUs (Intel Xeon)."]}